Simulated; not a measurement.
{"formula": "MnSO4", "space_group": "Cmcm", "property": "relaxed structure and ground state", "method": {"name": "PBEsol", "program": "VASP 6.6.1", "in_general": "The crystal is relaxed with density functional theory in VASP, a plane-wave PAW code, using PBEsol, a GGA functional, with spin. DFT starts from a learned potential's guess (PET-MAD or PET-OMat) where that lies near the starting structure, and from the starting structure too where the guess goes far. A few collinear magnetic orders are tried wherever a moment survives, and the relaxation keeps the starting symmetry unless such an order lowers it. All this is at 0 K, for perfectly ordered crystals, without zero-point energy, spin–orbit coupling, a Hubbard U or long-range dispersion forces. VASP gives the energies, forces and stresses, and our own optimiser moves the atoms and the cell, with the stress corrected for the finite cutoff."}, "structure": {"cell": {"a": 5.28, "b": 8.073, "c": 6.75}, "sites": [["Mn", "4a", 0, 0, 0], ["S", "4c", 0, 0.3502, 0.25], ["O", "8f", 0, 0.2499, 0.068], ["O", "8g", 0.232, 0.4596, 0.25]], "relaxed_in": "PBEsol", "starting_structure": "a measured one from the Crystallography Open Database", "before_relaxation": {"space_group": "Cmcm", "cell": {"a": 5.267, "b": 8.046, "c": 6.848}, "sites": [["Mn", "4a", 0, 0, 0], ["S", "4c", 0, 0.35, 0.25], ["O", "8f", 0, 0.25, 0.058], ["O", "8g", 0.25, 0.469, 0.25]]}}, "values": {"volume_Å3_per_atom": 11.99, "density_g_per_cm3": 3.49, "formation_energy_eV_per_atom": -1.454, "band_gap_eV": 2.17, "least_direct_gap_eV": 2.25, "magnetic_order": "antiferromagnetic", "net_spin_moment_μB_per_formula_unit": 0.0, "largest_atomic_spin_moment_μB": 4.07}, "measured": ["Measured at an unlisted temperature: a = 5.267 Å, b = 8.046 Å and c = 6.848 Å (Neues Jahrbuch für Mineralogie. Monatshefte, page 210, 1958; COD 1538523). The relaxed volume is 0.9% smaller. In the measured cell, the relaxed fractional coordinates put every atom within 0.13 Å of its measured place. One S atom's 4 nearest O in the measured crystal lie at a mean of 1.58 Å, and in the relaxed one the same atoms lie at a mean of 1.49 Å. Either the calculation or the measurement may be at fault, since published coordinates are often much less sure than the cell."], "notes_on_the_results": {"notes": ["Relaxed MnSO₄: space group Cmcm, 12 atoms in the primitive cell, 11.99 Å³ per atom, 3.49 g/cm³", "Neighbours: Mn has 6 O (2 at 2.07 and 4 at 2.23 Å) [MnO₆ octahedron, angles 79 to 101°]. S has 4 O (2 at 1.47 and 2 at 1.51 Å). O1 has 1 S at 1.47 Å and 1 Mn at 2.07 Å (S–O–Mn 136°). O2 has 1 S at 1.51 Å and 2 Mn at 2.23 Å. The shortest Mn–Mn distance is 3.38 Å.", "Formation energy: −1.454 eV per atom, from α-Mn (space group I-43m, taken as ferrimagnetic, unlike the real metal), orthorhombic S₈ (space group Fddd) and O₂ molecules.", "Magnetism: antiferromagnetic, with no net moment. Spins are opposed in all of the Mn–Mn pairs at 3.38 Å and in none at 4.82 Å. The spins form alternating (001) layers, 3.4 Å apart. The moments within atomic spheres, whose radii are about 0.4 of each atom's shortest bond and so grow with it, are Mn ±4.07 μB.", "This is the lowest state found from nine collinear starts. On the structure relaxed from parallel spins, rougher runs with fewer k-points give the states these energies in meV per Mn, by the share of Mn–Mn pairs that are opposed: this order (all at 3.39 Å and none at 4.82 Å), −24; all at 3.39 Å and half at 4.82 Å, −21; half at 3.39 Å and half at 4.82 Å, −17.3; none at 3.39 Å and all at 4.82 Å, −14.9; parallel, 0. With each relaxed and with the full k-points, this state lies 24 meV per Mn below parallel spins. In the rougher runs, another order has nearly this one's energy, and a gap in PBEsol that is about 0.4 eV narrower. The list leaves out further states, from −13.3 up.", "Band gap (PBEsol): 2.17 eV, indirect, from the zone-boundary point k = (0.5, 0.5, 0.5) to the zone-boundary point k = (0, 1, 0.5). The least direct gap is 2.25 eV, at the zone-boundary point k = (0, 1, 0.5). Here k is in the reciprocal axes of the conventional cell."]}, "run_times": {"this_calculation": ["VASP, PBEsol single point, 5 runs (12 atoms, spin-polarised): from 27 s (32 k-points, light settings) to 98 s (144 k-points) on 16 vCPUs, summing to 5.0 min.", "VASP, PBEsol single point, 7 runs (24 atoms, 16 k-points, spin-polarised, light settings): 42 to 74 s each on 32 vCPUs (AMD EPYC), summing to 7.2 min.", "The learned potential PET-OMat, finite-difference Hessian to precondition DFT's relaxation, 2 runs (12 atoms): 9 to 10 s each on 4 vCPUs (AMD EPYC).", "VASP, PBEsol relaxation, 2 runs (12 atoms, spin-polarised): 3.3 min (45 k-points, 4 steps) and 3.7 min (144 k-points, 3 steps) on 16 vCPUs (AMD EPYC).", "VASP, PBEsol single point with band energies (12 atoms, 144 k-points, bands at 198 k-points, spin-polarised): 7.1 min on 16 vCPUs (AMD EPYC).", "Together these used 9.0 vCPU-hours."]}}